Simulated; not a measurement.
{"formula": "MgCdO2", "space_group": "Cm", "property": "point defect", "of": {"defect": "O vacancy", "site": ["O", "2a", 0.3088, 0, 0.4593]}, "method": {"name": "DD-RSH-CAM supercell at one k-point, with the atoms held where r²SCAN left them after a search in PBEsol, and corrected for its size", "program": "VASP 6.6.1, with our DFT code for the band gap and the permittivities, and pydefect 0.10.1 for the correction", "known_error": "Seven anion vacancies' levels were 0.2 eV from measured ones on average."}, "notes": ["In our tests on nine oxides of Zn, Cd or main-group metals, DD-RSH-CAM's gap was always wider than the measured one, by 0.7 eV on average. So this gap may be too wide, and levels may lie nearer one edge or both than is given.", "The remaining notes are on the crystal's structure and ground state.", "The gap of an oxide of Zn, Cd, In or tetravalent Sn in r²SCAN is often half the real one."], "caution": "Some of these results are doubtful; see the notes after them.", "values": {"host_band_gap_eV": 3.74, "stable_charges": [2, 0], "further_charges_may_be_stable": true, "transition_levels": [{"charges": "+2/0", "above_valence_band_eV": 2.36, "below_conduction_band_eV": 1.38}]}, "structure": {"cell": {"a": 11.229, "b": 3.363, "c": 5.952, "beta": 99.67}, "sites": [["Mg", "2a", 0, 0, 0], ["Mg", "2a", 0.2581, 0, 0.7583], ["Cd", "2a", 0.5074, 0, 0.5137], ["Cd", "2a", 0.7488, 0, 0.2342], ["O", "2a", 0.0811, 0, 0.7308], ["O", "2a", 0.3088, 0, 0.4593], ["O", "2a", 0.549, 0, 0.1668], ["O", "2a", 0.8222, 0, 0.9148]], "relaxed_in": "r²SCAN", "starting_structure": "a calculated one from the Alexandria database"}, "ground_state": {"method": "r²SCAN", "program": "our DFT code", "energy_above_hull_meV_per_atom": 121, "magnetic_order": "none"}, "notes_on_the_results": {"notes": ["Charges from +2 to 0 were calculated, in a supercell of 72 atoms whose images lie 10.1 Å apart. There, at one mean-value k-point, away from Γ, VASP relaxed nine defect structures with PBEsol, and then, with r²SCAN, the best at each charge that the defect held. A relaxation stops, often at its first step in the second functional, once it is predicted to gain under 4 meV more in the first or 8 meV in the second, and that gain is counted. One that runs out of steps may have up to 50 meV left. The size correction (after Kumagai and Oba) uses a static permittivity of 7.3 to 8.1 by axis. Of three sites it is on the one that is lowest at a charge of +2, by 0.41 and 0.90 eV in PBEsol. Its other charges were started only there, and on another site its levels may differ. Of the four sites that O has, only three were calculated.", "VASP then ran DD-RSH-CAM on three of the defect's structures and on the perfect cell, with the atoms held. Those are the states that were stable in r²SCAN or might become so, and the hybrid hasn't tested any other charge. The valence-band top is the perfect cell's highest level, moved by r²SCAN's step from its k-point to the true top, and the gap of 3.7 eV is DD-RSH-CAM's by our DFT code. DD-RSH-CAM's share of exact exchange falls from 100% at short range to 26% at long range, which is the inverse of the crystal's electronic permittivity, and is half way between at 0.4 Å.", "As the Fermi level rises through the gap, the defect's charge goes from +2 to 0. (+2/0) lies 2.36 eV above the valence-band top and 1.38 eV below the conduction-band bottom. It takes more than one electron at once, but there the charge +1 lies 0.06 eV higher, so near that a negative U isn't shown. No negative state was found to be stable in the gap.", "Counting from the valence-band top, the study from r²SCAN's energies, in HSE06's gap of 2.4 eV, has (+2/0) at 1.26 eV. That puts (+2/0) 1.17 eV below HSE06's conduction-band bottom.", "At a charge of +2, its nearest Mg (at first 1.96 Å away) moves about 0.4 Å outwards, and its 3 nearest Cd (at first 2.19 Å away) move about 0.35 Å outwards. At a charge of 0, its nearest Mg (at first 1.96 Å away) moves about 0.15 Å outwards, and its 3 nearest Cd (at first 2.19 Å away) move about 0.3 Å inwards.", "No run was made at a negative charge, since the search stops where PBEsol shows no level of the defect's own for more electrons, so such a state isn't ruled out.", "The remaining notes are on the crystal's structure and ground state.", "Another structure of this formula, one from OQMD in space group R-3m, lies 62 meV per atom below the crystal."]}, "run_times": {"this_property": ["Our DFT code, r²SCAN DFPT permittivity and Born charges with their ground state (8 atoms, 216 k-points, further k-points of its own for the field's response): 75 s on 16 vCPUs (AMD EPYC).", "Our DFT code, RPA@r²SCAN dielectric matrix at one q-point with its ground state (8 atoms, 6 k-points, 995 empty bands, 150 eV screening cutoff): 15 s on 16 vCPUs (AMD EPYC).", "Our DFT code, DD-RSH-CAM single point (8 atoms, 128 k-points): 70 s on 16 vCPUs (Intel Xeon).", "Our DFT code, r²SCAN single point (8 atoms, 80 k-points): 5 s on 4 vCPUs (AMD EPYC).", "Our DFT code, HSE06 single point (8 atoms, 128 k-points): 41 s on 16 vCPUs (AMD EPYC).", "Our DFT code, r²SCAN single point with band energies (8 atoms, 225 k-points, bands at 4 k-points): 7 s on 4 vCPUs (AMD EPYC).", "Our DFT code, r²SCAN DFPT Γ-point phonons, permittivity and Born charges with their ground state (8 atoms, 216 k-points, further k-points of its own for the field's response): 83 s on 16 vCPUs (AMD EPYC).", "pydefect, finite-size charge corrections, 10 runs: 2 to 3 s each on 4 vCPUs (AMD EPYC), summing to 21 s.", "Its runs, timed or not, include those on the perfect crystal, and the semilocal search for the defect's structures."]}}